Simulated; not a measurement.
{"formula": "Rb3LaCl6", "space_group": "R-3", "property": "refractive index and optical absorption", "method": {"name": "r²SCAN+rVV10 by independent particles, moved to HSE06's gap, without excitons, local fields, phonons or spin–orbit coupling", "program": "dft", "known_error": "In our tests on 54 crystals with direct gaps over 1.2 eV, it missed the refractive index measured below the gap by 3% on average, while Abbe numbers were about a quarter too high, and absorption near the edge was often only half the measured."}, "notes": ["r²SCAN+rVV10 misplaces the f levels of La, so the transitions from or to them are unreliable.", "The onsets rest on HSE06's gap, which is too narrow in such halides, and leave out excitons, which lower a real edge and so take back part of that error. In our tests on five, that gap lay from 1.5 eV under the measured edge of absorption to 0.3 above it.", "Coordinates of k are in the reciprocal axes of the conventional cell.", "The remaining notes are on the crystal's structure and ground state.", "The gap of a halide in r²SCAN+rVV10 is typically 25 to 35% too narrow, by our tests."], "caution": "Some of these results are doubtful; see the notes after them.", "values": {"refractive_index_at_long_wavelengths": 1.57, "electronic_permittivity": 2.46, "refractive_index_at_589_nm": 1.59, "birefringence_at_long_wavelengths": 0.0, "birefringence_at_589_nm": 0.0, "abbe_number": 46, "onset_of_direct_absorption_at_1_per_μm_eV": 6.67, "onset_above_band_gap_eV": 0.11, "onset_of_direct_absorption_at_10_per_μm_eV": 6.71, "direct_absorption_at_589_nm_per_μm": 0, "efficiency_of_an_ideal_solar_cell_0.5_μm_thick_by_direct_absorption_percent": 0.0}, "structure": {"cell": {"a": 8.196, "c": 19}, "sites": [["Rb", "3a", 0, 0, 0], ["Rb", "6c", 0, 0, 0.2746], ["La", "3b", 0, 0, 0.5], ["Cl", "18f", 0.0362, 0.2896, 0.587]], "relaxed_in": "r²SCAN+rVV10", "starting_structure": "a calculated one from the Open Quantum Materials Database"}, "ground_state": {"method": "r²SCAN+rVV10", "program": "dft", "energy_above_hull_meV_per_atom": 68, "magnetic_order": "none"}, "notes_on_the_results": {"notes": ["Every transition is moved up by 1.12 eV, which makes the least direct gap 6.61 eV, as in HSE06. The band gap in HSE06 is 6.56 eV, and without phonons nothing is absorbed between the two.", "The transition across r²SCAN+rVV10's least direct gap, at the zone-boundary point k = (0.5, 0, 0.5), is forbidden or nearly so: its Kane energy 2|p|²/m is under 0.01 eV. The first transition at that point whose mean Kane energy is 1 eV or more lies 0.76 eV higher.", "Up to 14 eV, the mean ε₂, smoothed by 0.1 eV, has peaks of 1.2 at 6.8 eV, 4.7 at 7.7 eV, 3.7 at 9.8 eV and 2.0 at 13.2 eV.", "Spin–orbit coupling, which is left out, narrows the band gap by 0.08 eV, and may move the onsets by as much.", "The remaining notes are on the crystal's structure and ground state.", "Another structure of this formula, one built by analogy with a form of Rb₃SmCl₆, in space group C2/c, lies 33 meV per atom below the crystal."]}, "run_times": {"this_property": ["HSE06 single point with band energies (10 atoms, 16 k-points, bands at 2 k-points): 7 s on 16 vCPUs (AMD EPYC).", "r²SCAN+rVV10 single point with independent-particle optics (10 atoms, 4×4×4 k-mesh, 115 bands, k·p interpolation between the k-points): 48 s on 4 vCPUs (Intel Xeon).", "r²SCAN+rVV10 single point with independent-particle optics (10 atoms, 4×4×4 k-mesh, 1 k-point for the optics, 46 empty bands): 38 s on 4 vCPUs (Intel Xeon).", "Together these used 7.6 vCPU-minutes."]}}